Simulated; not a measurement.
{"formula": "As2Te3", "space_group": "R-3m", "property": "Seebeck coefficient against doping and temperature", "of": {"carriers": "electrons"}, "method": {"name": "Boltzmann equation at a constant relaxation time, on r²SCAN's bands with spin–orbit coupling and without rVV10", "program": "The DFT code and BoltzTraP2 26.3.1", "known_error": "In our tests on 18 doped crystals with gaps under 1 eV in r²SCAN, it missed 76 measured coefficients by 24 μV/K in the median, and nine in ten by under 100. Our checks add no k-points between the lines that a note describes, so a value can occasionally be off by several times what they show, above all where many bands cross near an edge, as in a supercell."}, "notes": ["The undoped values hang on the gap, and the coefficient above all on the assumption that electrons and holes have the same relaxation time.", "Each mass is that of one parabolic band with as many electrons and the same conductivity or Seebeck coefficient. Those are of the electrons alone, and count the undoped crystal's own among them.", "The values without an axis are for grains of all orientations side by side.", "While one sign of carrier conducts, the coefficient depends on how the relaxation time changes with energy, and not on its length. The second set of values has scattering in proportion to the density of states, which in doped crystals missed measurements by more, nearly always falling short, and sometimes had the wrong sign.", "Doping only moves the Fermi level in the static crystal's bands, which is crude at 10²¹ per cm³. Phonon drag and polarons are left out, and whether the crystal can be so doped or so heated isn't calculated.", "The remaining notes are on the crystal's structure and ground state.", "A real form can lie above another if it is made at high pressure or temperature. DFT can also misrank two forms, as r²SCAN puts rutile above anatase, and hcp Co above bcc.", "The ground state's two gaps alone don't show whether spin–orbit coupling has inverted the bands."], "caution": "Some of these results are doubtful; see the notes after them.", "structure": {"cell": {"a": 4.048, "c": 29.965}, "sites": [["As", "6c", 0, 0, 0.3949], ["Te", "3a", 0, 0, 0], ["Te", "6c", 0, 0, 0.2188]], "relaxed_in": "r²SCAN+rVV10", "starting_structure": "a calculated one from the Materials Project"}, "values": {"net_doping_per_cm3": [1e+18, 1e+19, 1e+20, 1e+21], "seebeck_coefficient_microvolt_per_K": {"300 K": [-358, -197, -99, -46], "600 K": [-91, -237, -179, -94], "900 K": [-62, -104, -220, -132]}, "seebeck_coefficient_with_scattering_by_density_of_states_microvolt_per_K": {"300 K": [-275, -102, -5, 5], "600 K": [-141, -164, -59, -10], "900 K": [-86, -99, -99, -26]}, "seebeck_coefficient_by_axis_microvolt_per_K": {"a": {"300 K": [-361, -198, -98, -43], "600 K": [-123, -248, -177, -88], "900 K": [-82, -121, -219, -124]}, "c": {"300 K": [-339, -192, -101, -64], "600 K": [42, -173, -190, -122], "900 K": [18, -29, -228, -165]}}, "conductivity_over_relaxation_time_1e18_per_ohm_m_s": {"300 K": [0.28, 2.4, 16, 88], "600 K": [1.4, 2.2, 13, 88], "900 K": [5.5, 5.7, 12, 85]}, "conductivity_over_relaxation_time_by_axis_1e18_per_ohm_m_s": {"a": {"300 K": [0.36, 3.1, 21, 110], "600 K": [1.7, 2.8, 17, 110], "900 K": [6.6, 6.9, 16, 100]}, "c": {"300 K": [0.12, 1.0, 6.6, 44], "600 K": [0.82, 1.0, 5.8, 47], "900 K": [3.3, 3.3, 6.0, 48]}}, "undoped_seebeck_coefficient_microvolt_per_K": {"300 K": -106, "600 K": -61, "900 K": -57}, "undoped_seebeck_coefficient_with_scattering_by_density_of_states_microvolt_per_K": {"300 K": -288, "600 K": -130, "900 K": -85}, "undoped_seebeck_coefficient_by_axis_microvolt_per_K": {"a": {"300 K": -157, "600 K": -94, "900 K": -77}, "c": {"300 K": 98, "600 K": 74, "900 K": 24}}, "undoped_conductivity_over_relaxation_time_1e18_per_ohm_m_s": {"300 K": 0.059, "600 K": 1.4, "900 K": 5.4}, "undoped_conductivity_over_relaxation_time_by_axis_1e18_per_ohm_m_s": {"a": {"300 K": 0.07, "600 K": 1.7, "900 K": 6.5}, "c": {"300 K": 0.035, "600 K": 0.83, "900 K": 3.3}}, "undoped_carriers_of_each_sign_per_cm3": {"300 K": 1.3e+17, "600 K": 5e+18, "900 K": 2.7e+19}, "fermi_level_above_the_conduction_band_bottom_eV": {"300 K": [-0.04, 0.03, 0.13, 0.35], "600 K": [-0.08, -0.04, 0.09, 0.32], "900 K": [-0.08, -0.07, 0.04, 0.29]}, "conductivity_mass_in_electron_masses": {"300 K": [0.1, 0.12, 0.18, 0.32], "600 K": [0.17, 0.17, 0.21, 0.32], "900 K": [0.23, 0.23, 0.25, 0.33]}, "seebeck_mass_in_electron_masses": {"300 K": [0.39, 0.44, 0.76, 1.6], "600 K": [0.67, 0.69, 0.87, 1.7], "900 K": [1.0, 1.0, 1.1, 1.7]}, "highest_power_factor_over_relaxation_time_1e10_W_per_m_K2_s": {"300 K": 19, "600 K": 78, "900 K": 150}, "doping_at_that_power_factor_per_cm3": {"300 K": 1e+21, "600 K": 1e+21, "900 K": 1e+21}, "seebeck_coefficient_at_that_power_factor_microvolt_per_K": {"300 K": -46, "600 K": -94, "900 K": -132}, "with_a_coefficient_of_at_least_100_microvolt_per_K": {"highest_power_factor_over_relaxation_time_1e10_W_per_m_K2_s": {"300 K": 15, "600 K": 64}, "doping_at_that_power_factor_per_cm3": {"300 K": 9e+19, "600 K": 7e+20}, "seebeck_coefficient_at_that_power_factor_microvolt_per_K": {"300 K": -101, "600 K": -100}}, "gap_of_these_bands_eV": 0.22}, "ground_state": {"method": "r²SCAN+rVV10", "program": "dft", "energy_above_hull_meV_per_atom": 17, "magnetic_order": "none"}, "notes_on_the_results": {"notes": ["The undoped crystal's own electrons and holes change the coefficient by 10 μV/K or more up to 10¹⁸ per cm³ at 300 K, up to 10¹⁹ at 600 K and up to 10²⁰ at 900 K, and the second set's often at heavier doping and lower temperature too. Those values hang on the gap, and on giving electrons and holes the same relaxation time. r²SCAN usually makes a gap too narrow. HSE06 gives these bands a gap of 0.38 eV.", "The bands have a gap of 0.22 eV, against a gap of 0.31 eV without spin–orbit coupling.", "Within 0.3 eV of their bottom, the conduction bands have minima at a point near k = (0, 0.09, 1.19) (6 valleys), at Γ (one valley) and at a point near k = (0.12, 0.12, 0) (6 valleys, 0.10 eV higher). Here k is in the reciprocal axes of the conventional cell. Valleys with a barrier of under 15 meV between them count as one. Where two bands cross, the interpolation can make the crossing look like a valley.", "The sums count the calculated bands' states within 1.2 eV of the band edges, with BoltzTraP2's limit on the Fermi function's argument (fd._FD_XMAX) set to 60. For the second set, our script finds the mean squared velocity at each energy in bins of 0.005 meV, on up to eight randomly shifted k-meshes.", "BoltzTraP2 interpolated the bands from 3,482 k-points that symmetry leaves distinct, and misses further points near the edges by about 1 meV. The crystal's lattice planes lie up to 10.0 Å apart, so each k-point near a band edge was put on a line of 16 across the zone, at right angles to those planes. As a check, the sums were repeated with lines of half as many, and with a Fourier series that is smoother from one line to the next, and on a coarser mesh of the interpolated bands, each time with other random shifts. That changes the given tables of Seebeck coefficients and conductivities by 1% or less, with a coefficient's size taken as at least 86 μV/K and at most 500.", "The highest power factor is sought among the dopings of 10¹⁷ to 10²¹ per cm³ that give the coefficient the carriers' own sign, and leave the Fermi level within 0.5 eV of the gap. At 300, 600 and 900 K it is still rising at one of those limits. At 300 and 600 K its coefficient is under 100 μV/K in size, so the carriers' own conduction of heat would leave a poor thermoelectric.", "The remaining notes are on the crystal's structure and ground state.", "The crystal lies 17 meV per atom above another structure of this formula, a measured one (COD 9017478) in space group C2/m, whose strongest bonds, judged by their lengths, form chains.", "In r²SCAN+rVV10, a gap as narrow as this crystal's is often half the real one, or less."]}, "run_times": {"this_property": ["r²SCAN single point, 2 runs (5 atoms): 6 s (100 k-points) and 7 s (338 k-points) on 4 vCPUs (AMD EPYC).", "r²SCAN single point with band energies, 4 runs (5 atoms, 200 k-points): from 6 s (bands at 58 k-points) to 11 s (bands at 106 k-points) on 4 vCPUs (AMD EPYC), summing to 34 s.", "r²SCAN+SOC single point with band energies, 4 runs (5 atoms, 144 k-points): from 8 s (bands at 42 k-points) to 18 s (bands at 205 k-points) on 16 vCPUs (AMD EPYC), summing to 56 s.", "r²SCAN+SOC single point with band energies, 12 runs (5 atoms, 144 k-points): from 96 s (bands at 236 k-points) to 3.7 min (bands at 237 k-points) on 4 vCPUs (Intel Xeon), summing to 29 min.", "BoltzTraP2, band interpolation and Boltzmann transport, 3 runs (5 atoms, 6 bands): from 2.2 min (2,370 irreducible k-points) to 3.9 min (3,482 irreducible k-points) on 16 vCPUs (AMD EPYC), summing to 9.4 min.", "BoltzTraP2, band interpolation and Boltzmann transport (5 atoms, 6 bands, 3,482 irreducible k-points): 2.3 min on 4 vCPUs (AMD EPYC).", "BoltzTraP2, band interpolation and search for valleys (5 atoms, 6 bands, 653 irreducible k-points): 27 s on 4 vCPUs (AMD EPYC).", "Together these used 5.0 vCPU-hours."]}}